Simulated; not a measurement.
{"title": "CH₃* + H* → CH₄(g), at two neighbouring top atoms (Ge–CH₃ and Ge–H) on otherwise H-covered Ge(111)", "sort": "recombinative desorption", "process": "epitaxy on Ge from the vapour, or its doping, pretreatment or contamination", "equation": "CH₃* + H* → CH₄(g)", "surface": "H-covered Ge(111): unreconstructed. Each dangling bond bears H, except at the reacting site. The site is two neighbouring top atoms (Ge and Ge), of which the first bears CH₃ and the second H. In the equation, * marks a group on the surface.", "series": [{"series": "recombinative desorption, as the reaction changes (crystal: Ge; face: (111); cover of the other sites: H; site: two neighbouring top atoms)", "what_changes": "the reaction", "here": "CH₃* + H* → CH₄(g), at two neighbouring top atoms (Ge–CH₃ and Ge–H)"}, {"series": "recombinative desorption, as the crystal changes (reaction: CH₃* + H* → CH₄(g); face: (111); cover of the other sites: H; site: two neighbouring top atoms)", "what_changes": "the crystal", "here": "Ge, at two neighbouring top atoms (Ge–CH₃ and Ge–H)"}, {"series": "recombinative desorption, as the face changes (reaction: CH₃* + H* → CH₄(g); crystal: Ge; cover of the other sites: H)", "what_changes": "the face", "here": "(111), at two neighbouring top atoms (Ge–CH₃ and Ge–H)"}, {"series": "recombinative desorption, as the site's atoms change (reaction: CH₃* + H* → CH₄(g); crystal: Ge; face: (111); cover of the other sites: H; site: two neighbouring top atoms)", "what_changes": "the site's atoms", "here": "at two neighbouring top atoms (Ge–CH₃ and Ge–H)"}], "method": {"slab": "The slab has 8 atomic layers, and was built at the bulk's r²SCAN+rVV10 lattice constants. Its lowest two layers are held, as is the underside's ending of H. The top's reconstruction and cover were chosen, and weren't tested against others. For this record DFT relaxed all but the 27 held atoms of the slab's 93 (Ge₇₂CH₂₀), in a periodic cell of 12.00 by 12.00 Å at 120° (1.25 nm²) that is 30 Å high.", "dft": "Plane-wave PAW DFT in our DFT code, with a cutoff of 510 eV (around which the plane waves fade out), a 2×2 mesh of k-points shifted from Γ by 0.5 and 0.5 of a step, Gaussian smearing of 0.02 eV and a dipole correction. Each gas is one molecule in a box, at the same cutoff. Structures were converged on r²SCAN+rVV10's own forces, to 0.03 eV/Å unless a doubt says otherwise, by our optimiser, in which a learned potential only chooses the next point. Each energy is then a single point with a search for lower electronic states, magnetic ones included. The values in HSE06-D3(BJ), rev-vdW-DF2 and RPBE are such single points on r²SCAN+rVV10's structures, and not those methods' own minima or saddles. RPBE has no dispersion term, so can put a state that dispersion binds, as it does a large adsorbed molecule, far too high.", "search": "Paths were searched with the potential PET-MAD (PET-MAD-S 1.6, learned from r²SCAN without spin), with D3(BJ) added. From 1 choice of reacting atoms it relaxed 103 poses with the bonds half made, tried to climb from 9 of them to saddles, and drove the bonds from 10 other starts, and found 12 paths, repeats included. One of the lowest paths was then tried in DFT. Each saddle has a negative curvature in DFT, and was followed down on both sides. A lower path, or another reaction altogether, may exist.", "zero_point_terms": "They are harmonic, from the vibrations of 12 atoms at and around the reacting bonds, with all the others held. Each is for r²SCAN+rVV10's own states, and needn't suit a method whose value is between others."}, "known_errors": ["This sort of step missed our check against measurements. Against 6 measured barriers to the desorption of H₂ from Si, Ge and diamond, and of HCl and HBr from Ge, with zero-point terms added and the lowest of our mechanisms for each, r²SCAN+rVV10 was off by 0.33 eV on average (15% of their mean size), and too high in 4. On the same structures the error was 0.34 eV (15%) in HSE06-D3(BJ), 0.43 eV (19%) in rev-vdW-DF2, 0.49 eV (21%) in RPBE. Of 8 differences over 0.3 eV between those cases, r²SCAN+rVV10 had the right sign in 8, and was off by 0.63 eV (39%) on average. Most of the references rest on desorption peaks with an assumed prefactor, and are uncertain by about 15%. The largest misses, on diamond, are each for one mechanism. ", "In 94 random steps of this kind, a second search with two to four times the tries found a path more than 0.1 eV lower, or one with no barrier, in 6, where barriers averaged 1.0 eV. Six slower ones hadn't ended, and neither search can find a mechanism that wasn't among its routes.", "On our structures, mostly of non-metals, VASP's single points repeated 133 of r²SCAN+rVV10's barriers to 0.008 eV on average (1% of their mean size), and 159 reaction energies to 0.012 eV (1%). A finer k-mesh moved such values by under 0.01 eV on average (under 1%), and by 0.17 eV at most.", "Energies are electronic ones, extrapolated to no smearing, with no zero-point, thermal or entropy terms and no spin–orbit coupling. They hold for this slab and coverage, and the slab's size wasn't varied for this case."], "reacting_bonds": {"site_and_mechanism": "the two groups join and leave", "bonds_to_form": ["C90–H89"], "bonds_to_break": ["Ge5–C90", "Ge1–H89"]}, "outcome": "One saddle was found on the path.", "values": [{"quantity": "barrier", "definition": "The energy of the saddle less that of the surface before the step.", "eV": {"r²SCAN+rVV10": 2.63, "HSE06-D3(BJ)": 2.72, "rev-vdW-DF2": 2.3, "RPBE": 2.38}, "agreement": "The slab's 3 methods with dispersion span 0.42 eV, or 16% of r²SCAN+rVV10's value.", "zero_point_term_to_add_eV": {"r²SCAN+rVV10": -0.11}}, {"quantity": "reverse barrier", "definition": "The energy of the saddle less that of the path's end.", "eV": {"r²SCAN+rVV10": 1.49, "HSE06-D3(BJ)": 1.59, "rev-vdW-DF2": 1.57, "RPBE": 1.73}, "agreement": "The slab's 3 methods with dispersion span 0.10 eV, or 7% of r²SCAN+rVV10's value.", "zero_point_term_to_add_eV": {"r²SCAN+rVV10": -0.14}}, {"quantity": "reaction energy", "definition": "The energy of the products apart less that of the surface before the step. It's negative where the step releases energy. The surface after is the lowest of 3 relaxed forms.", "eV": {"r²SCAN+rVV10": 1.31, "HSE06-D3(BJ)": 1.36, "rev-vdW-DF2": 0.88, "RPBE": 0.57}, "agreement": "The slab's 3 methods with dispersion agree on the sign, and span 0.48 eV, or 37% of r²SCAN+rVV10's value. RPBE, without dispersion, has the same sign as r²SCAN+rVV10.", "zero_point_term_to_add_eV": {"r²SCAN+rVV10": 0.01}}, {"quantity": "reaction energy before anything leaves", "definition": "The energy of the path's end less that of the surface before the step.", "eV": {"r²SCAN+rVV10": 1.14, "HSE06-D3(BJ)": 1.13, "rev-vdW-DF2": 0.73, "RPBE": 0.65}, "agreement": "The slab's 3 methods with dispersion agree on the sign, and span 0.41 eV, or 36% of r²SCAN+rVV10's value. RPBE, without dispersion, has the same sign as r²SCAN+rVV10.", "zero_point_term_to_add_eV": {"r²SCAN+rVV10": 0.03}}, {"quantity": "desorption energy of what leaves", "definition": "The energy of the products apart less that of the path's end. It includes the surface's relaxation afterwards, and no barrier to it was searched for.", "eV": {"r²SCAN+rVV10": 0.18, "HSE06-D3(BJ)": 0.23, "rev-vdW-DF2": 0.15, "RPBE": -0.08}, "agreement": "The slab's 3 methods with dispersion agree on the sign, and span 0.08 eV, or 44% of r²SCAN+rVV10's value. RPBE, without dispersion, has the opposite sign to r²SCAN+rVV10.", "zero_point_term_to_add_eV": {"r²SCAN+rVV10": -0.02}}], "rate_constants": {"about": "log₁₀ of rates in s⁻¹ over one saddle at one site, by harmonic transition-state theory. Each takes its method's energies, and r²SCAN+rVV10's quantum vibrations of the atoms that the zero-point terms cover, with those under 50 cm⁻¹ raised to that. The spread is that of the methods with dispersion. It isn't the whole error, since tunnelling, other paths, anharmonic motion and the other atoms' entropy are left out. None is given where a barrier is too low for the theory, or from a molecule that the method binds by under 3kT. They haven't been checked against measurements, and aren't rates of growth or etching.", "tables": [{"of": "From the surface before the step over the saddle.", "rates": [{"celsius": 300, "log10_per_second": {"r²SCAN+rVV10": -9.1, "HSE06-D3(BJ)": -9.9, "rev-vdW-DF2": -6.2, "RPBE": -6.9}, "spread_in_decades": 3.7}, {"celsius": 400, "log10_per_second": {"r²SCAN+rVV10": -5.7, "HSE06-D3(BJ)": -6.4, "rev-vdW-DF2": -3.3, "RPBE": -3.9}, "spread_in_decades": 3.1}, {"celsius": 500, "log10_per_second": {"r²SCAN+rVV10": -3.3, "HSE06-D3(BJ)": -3.9, "rev-vdW-DF2": -1.1, "RPBE": -1.7}, "spread_in_decades": 2.8}]}, {"of": "Backwards from the path's end over the saddle. The molecule can desorb instead, so this doesn't rank gases by how readily they react.", "rates": [{"celsius": 300, "log10_per_second": {"r²SCAN+rVV10": -1.4, "HSE06-D3(BJ)": -2.2, "rev-vdW-DF2": null, "RPBE": null}}, {"celsius": 400, "log10_per_second": {"r²SCAN+rVV10": null, "HSE06-D3(BJ)": -0.4, "rev-vdW-DF2": null, "RPBE": null}}, {"celsius": 500, "log10_per_second": {"r²SCAN+rVV10": null, "HSE06-D3(BJ)": 1.0, "rev-vdW-DF2": null, "RPBE": null}}]}]}, "states": {"about": "All of these are r²SCAN+rVV10's, unless a key names another method. An atom's number is its place in the cell, and a bonded neighbour is any atom within about 1.3 times the sum of the covalent radii, which at a saddle can be a mere contact. Energies count from the surface before the step, with any arriving gas far away. An imaginary wavenumber is from DFT's curvature along a direction that the optimiser's model gave, so its size is a lower limit. Stiff vibrations are the harmonic ones above 1300 cm⁻¹, of the atoms around the reacting bonds alone. Bader's charges are left out where their basins were doubtful, and on a slab with covalent bonds between like atoms, where their signs can mislead. Löwdin's are on another scale, and are too positive by the electrons that their orbitals miss, as their mean shows. A slab's gap and edges are those of the whole thin slab at its k-points, surface states and underside included, so they aren't the material's own. Those points omit Γ, so they can overstate even the slab's gap, and serve only to compare states. Where a molecule has no bound empty level, its LUMO is a state of its box. The dipole is the whole cell's, and is positive where its positive end is on top.", "in_order": [{"state": "the surface before the step", "is": "a minimum", "energy_eV": 0.0, "lengths_Å": {"C90–H89": 4.03, "Ge5–C90": 1.97, "Ge1–H89": 1.54}, "stiff_vibrations_per_cm": [1448, 1450, 2028, 3037, 3125, 3125], "bonded_neighbours_Å": {"Ge1": "H89 1.54, Ge10 2.44, Ge14 2.44, Ge13 2.44", "Ge5": "C90 1.97, Ge18 2.44, Ge14 2.44, Ge17 2.44", "H89": "Ge1 1.54", "C90": "H93 1.09, H92 1.09, H91 1.09, Ge5 1.97"}, "loewdin_charges_e": {"Ge1": 0.09, "Ge5": 0.3, "H89": -0.03, "C90": -0.68, "mean of all atoms": 0.03}, "gap_eV": {"r²SCAN+rVV10": 1.32, "HSE06-D3(BJ)": 1.65}, "band_edges_from_the_vacuum_eV": {"r²SCAN+rVV10": {"highest_filled": -4.48, "lowest_empty": -3.17}, "HSE06-D3(BJ)": {"highest_filled": -4.65, "lowest_empty": -3.0}}, "dipole_e_Å": 0.1}, {"state": "the path's start", "is": "a minimum", "energy_eV": 0.0, "lengths_Å": {"C90–H89": 4.03, "Ge5–C90": 1.97, "Ge1–H89": 1.54}}, {"state": "the saddle", "is": "a saddle", "energy_eV": 2.63, "lengths_Å": {"C90–H89": 1.44, "Ge5–C90": 2.24, "Ge1–H89": 1.91}, "angles_deg": {"Ge5–C90–H89": 79, "Ge1–H89–C90": 176}, "imaginary_wavenumber_per_cm": 1318, "stiff_vibrations_per_cm": [1331, 1421, 1463, 2852, 3044, 3131], "bonded_neighbours_Å": {"Ge1": "H89 1.91, Ge14 2.44, Ge13 2.47, Ge10 2.53", "Ge5": "C90 2.24, Ge14 2.42, Ge17 2.45, Ge18 2.50", "H89": "Ge1 1.91", "C90": "H91 1.09, H93 1.09, H92 1.11, Ge5 2.24"}, "loewdin_charges_e": {"Ge1": -0.12, "Ge5": 0.26, "H89": 0.15, "C90": -0.69, "mean of all atoms": 0.03}, "gap_eV": {"r²SCAN+rVV10": 0.99, "HSE06-D3(BJ)": 1.34}, "dipole_e_Å": 0.18}, {"state": "the path's end", "is": "a minimum", "energy_eV": 1.14, "lengths_Å": {"C90–H89": 1.09, "Ge5–C90": 3.35, "Ge1–H89": 3.52}, "stiff_vibrations_per_cm": [1320, 1334, 1545, 1551, 3009, 3104, 3123, 3152], "bonded_neighbours_Å": {"Ge1": "Ge13 2.50, Ge14 2.50, Ge10 2.50", "Ge5": "Ge14 2.42, Ge18 2.42, Ge17 2.42", "H89": "C90 1.09", "C90": "H91 1.09, H93 1.09, H92 1.09, H89 1.09"}, "loewdin_charges_e": {"Ge1": -0.12, "Ge5": 0.22, "H89": 0.19, "C90": -0.63, "mean of all atoms": 0.03}, "gap_eV": {"r²SCAN+rVV10": 0.46, "HSE06-D3(BJ)": 0.78}, "dipole_e_Å": -0.01}, {"state": "the surface after the step", "is": "a minimum", "bonded_neighbours_Å": {"Ge1": "Ge13 2.50, Ge14 2.50, Ge10 2.50", "Ge5": "Ge14 2.41, Ge18 2.42, Ge17 2.42"}, "loewdin_charges_e": {"Ge1": -0.11, "Ge5": 0.2, "mean of all atoms": 0.03}, "gap_eV": {"r²SCAN+rVV10": 0.34, "HSE06-D3(BJ)": 0.66}, "band_edges_from_the_vacuum_eV": {"r²SCAN+rVV10": {"highest_filled": -4.75, "lowest_empty": -4.41}, "HSE06-D3(BJ)": {"highest_filled": -4.88, "lowest_empty": -4.23}}, "dipole_e_Å": -0.11}, {"state": "the leaving gas", "is": "a molecule of CH₄", "lengths_Å": {"C90–H89": 1.09}, "bonded_neighbours_Å": {"H89": "C90 1.09", "C90": "H93 1.09, H91 1.09, H89 1.09, H92 1.09"}, "loewdin_charges_e": {"H89": 0.21, "C90": -0.65, "mean of all atoms": 0.04}, "homo_lumo_gap_eV": {"r²SCAN+rVV10": 9.74, "HSE06-D3(BJ)": 10.18}}]}, "structures": {"about": "Positions in Å of the reacting groups and the atoms that hold them, with the vacuum along +z. The slab is periodic in its plane, so two bonded atoms may be printed a cell apart. The minima and saddles are r²SCAN+rVV10's.", "the path's start": "Ge1 0.01 2.30 18.09; Ge5 2.01 5.76 18.14; Ge10 0.01 -0.01 17.32; Ge13 -1.99 3.46 17.32; Ge14 2.01 3.47 17.31; Ge17 0.02 6.91 17.31; Ge18 4.00 6.92 17.32; H89 0.01 2.30 19.64; C90 2.01 5.76 20.11; H91 2.92 5.28 20.47; H92 1.97 6.78 20.48; H93 1.15 5.21 20.47", "the saddle": "Ge1 0.10 2.49 18.38; Ge5 1.92 5.55 17.95; Ge10 0.04 0.13 17.48; Ge13 -1.91 3.44 17.33; Ge14 1.99 3.29 17.07; Ge17 -0.03 6.90 17.31; Ge18 3.96 6.90 17.44; H89 0.87 3.91 19.40; C90 1.48 5.02 20.08; H91 2.10 4.32 20.65; H92 2.01 5.98 20.18; H93 0.53 5.22 20.58", "the path's end": "Ge1 -0.02 2.27 18.64; Ge5 2.02 5.70 17.66; Ge10 0.01 0.11 17.38; Ge13 -1.87 3.36 17.37; Ge14 1.88 3.30 17.38; Ge17 -0.04 6.93 17.30; Ge18 4.06 6.94 17.30; H89 1.15 5.12 20.35; C90 1.59 5.88 20.98; H91 2.32 5.42 21.65; H92 2.09 6.65 20.39; H93 0.80 6.36 21.57"}, "run_times": ["relaxations with the learned potential PET-MAD and D3(BJ) (93 atoms): 18 s on 8 vCPUs (AMD EPYC).", "search for the step's paths with the learned potential PET-MAD and D3(BJ) (93 atoms): 2,333 s on 16 vCPUs (AMD EPYC).", "r²SCAN+rVV10 relaxation in our DFT code, with the learned potential PET-MAD choosing the steps, 8 runs (88 to 95 atoms): 91 to 576 s each on 16 vCPUs (AMD EPYC, Intel Xeon, Intel Xeon 6975P-C).", "r²SCAN+rVV10 single point in our DFT code, with a search for lower electronic states, 10 runs (88 to 93 atoms): 198 to 794 s each on 16 vCPUs (AMD EPYC, Intel Xeon, Intel Xeon 6975P-C).", "r²SCAN+rVV10 search for saddles and their ends in our DFT code, with the learned potential PET-MAD choosing the steps (93 atoms): 1,572 s on 16 vCPUs (AMD EPYC).", "r²SCAN+rVV10 relaxation of a molecule in our DFT code, with the learned potential PET-MAD choosing the steps (5 atoms): 14 s on 8 vCPUs (AMD EPYC).", "r²SCAN+rVV10 single point of a molecule in our DFT code, with a search for lower electronic states (5 atoms): 15 s on 8 vCPUs (AMD EPYC).", "rev-vdW-DF2 single point of a molecule in our DFT code, with a search for lower electronic states (5 atoms): 10 s on 8 vCPUs (AMD EPYC).", "RPBE single point of a molecule in our DFT code, with a search for lower electronic states (5 atoms): 5 s on 8 vCPUs (AMD EPYC).", "HSE06-D3(BJ) single point of a molecule in our DFT code, with a search for lower electronic states (5 atoms): 10 s on 8 vCPUs (AMD EPYC).", "rev-vdW-DF2 single point in our DFT code, with a search for lower electronic states (93 atoms): 141 s on 16 vCPUs (AMD EPYC).", "RPBE single point in our DFT code, with a search for lower electronic states (93 atoms): 141 s on 16 vCPUs (AMD EPYC).", "HSE06-D3(BJ) single point in our DFT code, with a search for lower electronic states (93 atoms): 27 s on one H100.", "rev-vdW-DF2 single points on 3 structures in our DFT code, with a search for lower electronic states (93 atoms): 397 s on 16 vCPUs (AMD EPYC).", "RPBE single points on 3 structures in our DFT code, with a search for lower electronic states (93 atoms): 1,444 s on 16 vCPUs (Intel Xeon).", "HSE06-D3(BJ) single points on 3 structures in our DFT code, with a search for lower electronic states (93 atoms): 77 s on one H100.", "r²SCAN+rVV10 force constants by finite differences in our DFT code, 4 runs (88 to 93 atoms): 1,027 to 2,205 s each on 16 vCPUs (AMD EPYC, AMD EPYC 9R45, Intel Xeon, Intel Xeon 6975P-C).", "r²SCAN+rVV10 force constants by finite differences in our DFT code (5 atoms): 49 s on 8 vCPUs (AMD EPYC)."]}